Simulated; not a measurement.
{"formula": "NaTl3Np3S8", "space_group": "R-3m", "property": "refractive index and optical absorption", "method": {"name": "r²SCAN+rVV10 by independent particles, moved to HSE06's gap, without excitons, local fields, phonons or spin–orbit coupling", "program": "dft", "known_error": "We have no test on magnets, and in our tests on 54 other crystals with direct gaps over 1.2 eV, it missed the refractive index measured below the gap by 3% on average."}, "notes": ["Spin–orbit coupling, which is left out, splits a partly filled f shell, and may change the gap and this spectrum markedly.", "The onsets share the error of HSE06's gap. We have no test on such magnets, and in our tests on four magnetic dioxides of actinides HSE06 missed the measured gap by 0.3 eV on average.", "Coordinates of k are in the reciprocal axes of the conventional cell.", "The remaining notes are on the crystal's structure and ground state.", "A partly filled 5f shell has several states in r²SCAN, and a calculation can end in one that is up to 0.1 eV per atom above the lowest, with another gap and another ranking of the magnetic orders.", "The ground state's moments on neptunium are the spins alone, without the orbital moments that spin–orbit coupling brings. The real moments on neptunium, and their order, may be quite different, or they may vanish.", "r²SCAN puts the filled 5f levels of neptunium too high and the empty ones too low, so the real gap may be much wider than r²SCAN's.", "With spin–orbit coupling a gap in r²SCAN+rVV10 is usually too narrow, so it needn't be nearer the real one than the gap without.", "r²SCAN+rVV10 can choose the wrong magnetic order, or give one to a crystal that really has none."], "caution": "Some of these results are doubtful; see the notes after them.", "structure": {"cell": {"a": 8.044, "c": 21.896}, "sites": [["Na", "3a", 0, 0, 0], ["Tl", "9d", 0.5, 0, 0.5], ["Np", "9e", 0.5, 0, 0], ["S", "6c", 0, 0, 0.2651], ["S", "18h", 0.1566, 0.8434, 0.6008]], "relaxed_in": "r²SCAN+rVV10", "starting_structure": "a calculated one from the Alexandria database"}, "values": {"refractive_index_at_long_wavelengths": 2.54, "electronic_permittivity": 6.45, "refractive_index_at_589_nm": 2.8, "refractive_index_at_589_nm_by_polarisation": {"across c": 2.86, "along c": 2.68}, "birefringence_at_long_wavelengths": 0.112, "birefringence_at_589_nm": 0.232, "abbe_number": null, "onset_of_direct_absorption_at_1_per_μm_eV": 2.31, "onset_above_band_gap_eV": 0.43, "onset_of_direct_absorption_at_10_per_μm_eV": 2.98, "direct_absorption_at_589_nm_per_μm": 0, "efficiency_of_an_ideal_solar_cell_0.5_μm_thick_by_direct_absorption_percent": 13.0}, "ground_state": {"method": "r²SCAN+rVV10", "program": "dft", "energy_above_hull_meV_per_atom": 72, "magnetic_order": "ferrimagnetic"}, "notes_on_the_results": {"notes": ["Every transition is moved up by 1.11 eV, which makes the least direct gap 2.10 eV, as in HSE06. The band gap in HSE06 is 1.88 eV, and without phonons nothing is absorbed between the two.", "The transition across r²SCAN+rVV10's least direct gap, at the zone-boundary point k = (0, 0.5, 1), is forbidden or nearly so: its Kane energy 2|p|²/m is under 0.01 eV. The first transition at that point whose mean Kane energy is 1 eV or more lies 1.65 eV higher.", "The polarisations' onsets lie close together: their spread, from where one reaches 1 per μm to where all do, is 0.05 eV.", "Up to 9 eV, the mean ε₂, smoothed by 0.1 eV, has a peak of 9.6 at 5.9 eV.", "The mean index rises by 0.2519 from 656 to 486 nm, for an Abbe number of 7.2, which doesn't count, since the crystal absorbs at or near those wavelengths.", "Sunlight (AM1.5G) offers 17.4 mA/cm² above the band gap of 1.88 eV, of which a film 500 nm thick on a mirror, with no reflection at its front, absorbs 9.0 by direct transitions. With only the radiative loss of a perfect absorber with that gap, a film's efficiency would be 13.0%. That is as uncertain as the absorption near the edge.", "The shift exceeds the gap that it corrects, so the strength of the absorption near the edge is uncertain. Where that absorption is strong, the index is uncertain too, even at long wavelengths. In a magnet one shift for all transitions is crude, and those within an ion's own shell, which colour many such crystals, are missing. With Tl and Np, spin–orbit coupling could lower the edge by anything from almost nothing to about 1.2 eV, and no value from this spectrum is corrected for that. If p, d or f levels of Tl and Np form a band edge, spin–orbit coupling mixes them, which can brighten a weak or forbidden transition, though not one that parity forbids. r²SCAN+rVV10 misplaces the f levels of Np, so the transitions from or to them are unreliable.", "The order of its spins splits polarisations that the given structure makes alike, so the spread of the onsets is unsure, and the birefringence may owe something to that order."]}, "run_times": {"this_property": ["HSE06 single point with band energies, with its SCF unconverged (15 atoms, 3×3×3 k-mesh, bands at 6 k-points, spin-polarised): 1.7 min on 16 vCPUs (Intel Xeon).", "HSE06 single point with band energies, 2 runs (15 atoms, 3×3×3 k-mesh, bands at 6 k-points, spin-polarised): 11 to 22 min each on 16 vCPUs (Intel Xeon).", "PBEsol+U single point, 2 runs (15 atoms, 9 k-points, spin-polarised): 29 s to 2.9 min each on 4 vCPUs (Intel Xeon).", "PBEsol+U search for the lowest filling of the orbitals (15 atoms, 9 k-points, spin-polarised, light settings): 6.1 min on 4 vCPUs (Intel Xeon).", "r²SCAN+rVV10 single point with independent-particle optics, 2 runs (15 atoms, 100 k-points, spin-polarised): 8.0 min (1 k-point for the optics, 60 empty bands) and 22 min (110 empty bands, k·p interpolation between the k-points) on 16 vCPUs (Intel Xeon).", "Together these used 18 vCPU-hours."]}}